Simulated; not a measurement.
{"formula": "Rb3LiHg2F9", "space_group": "P-3m1", "property": "magnetic ground state among collinear orders", "method": {"name": "r²SCAN", "program": "dft", "known_error": "On oxides and halides that come out as metals without a U in our tests, it told rightly whether a magnet has a net moment or is an antiferromagnet in 25 of 44, and gave moments to 32 of 38 that have no magnetic order. Its competing phases and elements may have used any of our builds. Put on one zero, their energies agreed within 0.13 meV per atom in nine of ten, but about one magnetic run in fifty ended in another state."}, "notes": ["The moments are spins alone, and a site's is that within a sphere whose radius is about 0.4 of its atom's shortest bond.", "A label such as F1 counts that element's sites, in the structure's order.", "The values with spin–orbit coupling rest on a further run, with no atom moved and the spins started along c. All the others leave it out.", "Without a U, r²SCAN can turn an insulating oxide or halide with moments into a metal.", "r²SCAN can give a metal moments that are too large, or that the real one lacks, and can choose the wrong order."], "caution": "Some of these results are doubtful; see the notes after them.", "values": {"magnetic_order": "ferromagnetic", "kind_of_order_is_decided_in_this_method": false, "net_moment_μB_per_formula_unit": 1.0, "magnetisation_T": 0.048, "site_moments_μB": {"Hg": 0.17, "F1": 0.1, "F2": 0.07}, "spin_polarisation_at_fermi_level_percent": -99, "whole_band_gap_of_the_insulating_spin_eV": 3.1, "with_spin_orbit": {"sizes_of_spin_moments_μB": {"Hg": 0.17}, "net_spin_moment_μB_per_formula_unit": 0.97}, "without_it_on_the_same_k_points": {"sizes_of_spin_moments_μB": {"Hg": 0.17}, "net_spin_moment_μB_per_formula_unit": 1.0}, "list_of_orders": [{"order": "parallel spins", "energy_meV_per_magnetic_atom": 0}, {"order": "spins opposed in all of the Hg–Hg pairs at 5.91 Å", "energy_meV_per_magnetic_atom": 1.3}, {"order": "no moments", "energy_meV_per_magnetic_atom": 32}]}, "structure": {"cell": {"a": 6.099, "c": 7.522}, "sites": [["Rb", "1a", 0, 0, 0], ["Rb", "2d", "1/3", "2/3", 0.3452], ["Li", "1b", 0, 0, 0.5], ["Hg", "2d", "1/3", "2/3", 0.8156], ["F", "3e", 0.5, 0, 0], ["F", "6i", 0.1582, 0.8418, 0.6605]], "relaxed_in": "r²SCAN", "starting_structure": "a calculated one from the Alexandria database"}, "ground_state": {"method": "r²SCAN", "program": "dft", "energy_above_hull_meV_per_atom": 0}, "notes_on_the_results": {"notes": ["By their coarse meshes of k-points, the list's energies can be several meV off.", "The polarisation is averaged over about 0.1 eV, and is negative since it favours the minority spin.", "The magnetic order is undecided, since the lowest states are too close to rank with confidence. One of them has opposed spins and no net moment, and the values are for another. The pairs that F bridges at over 140° are Hg–F–Hg at 4.48 Å (180°).", "This is the lowest state found from nine collinear starts. The list's distances and energies, per Hg, are from rougher runs with fewer k-points, on the structure relaxed from parallel spins. With the full k-points, and relaxed only where that promised a gain, the best other state lies 0.4 meV per Hg higher.", "The Hg ions lie on a symmetry axis and, by a rough count from the net moment, may have their d level partly filled, and no run started from a Jahn–Teller distortion that alternates from ion to ion. So r²SCAN could have missed a gap that needs such a distortion, or an order of the orbitals or charges.", "The ground state's Fermi level lies about 0.2 eV below a gap of about 2.7 eV, with 1 hole between them for every 15 atoms. It is a half-metal, with its gap in the majority spin."]}}